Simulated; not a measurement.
{"material": "A free film of monoclinic (P2₁/c) HfO2 with (111) faces, 8 layers of cations thick, at its crystal's own lattice, bare", "series": ["A free film of monoclinic (P2₁/c) HfO2 with (111) faces, at its crystal's own lattice, bare. What changes is the thickness.", "A free film of HfO2 with faces that come from the fluorite cube's {111}, 8 layers of cations thick, at its crystal's own lattice, bare. What changes is the phase and its face.", "A free film of a compound in the phase monoclinic (P2₁/c) with (111) faces, 8 layers of cations thick, at its crystal's own lattice, bare. What changes is the compound.", "A free film of monoclinic (P2₁/c) HfO2 with (111) faces, 8 layers of cations thick, bare. What changes is the strain.", "A free film of monoclinic (P2₁/c) HfO2 with (111) faces, 8 layers of cations thick, at its crystal's own lattice, with both faces ended alike. What changes is the ending."], "method": "Plane-wave PAW DFT in VASP 6.6.1, with static nuclei and a 600 eV cutoff, on a neutral periodic film of Hf32O64 with 14 Å of vacuum and a dipole correction. It was cut from the crystal's r²SCAN+rVV10 structure (indexed on a cell of 5.087, 5.183 and 5.249 Å at 90.0°, 99.3° and 90.0°), with a face of 7.262 × 7.377 Å at 114.9°. Energies are on a 1×2 k-mesh that is shifted off Γ. Levels are on a 2×2 one with Γ, which can miss a band's edge, and so are HSE06's energies, as differences from r²SCAN+rVV10's. One-shot HSE06 is HSE06's energy and levels on r²SCAN+rVV10's orbitals, without self-consistency. There is no vibrational energy, substrate or electrode. The learned potential PET-MAD, with an electrostatic term of ours, relaxed 272 arrangements of a face on 1 cut between the layers of cations, with the inside held, and then 10 whole films. It also relaxed 3 starts made from the forms that like films take at another thickness or strain, in a smaller cell or in a like compound. With steps from PET-MAD, r²SCAN+rVV10 relaxed 1 structure. No larger cell was searched, and no other phase unless this film or a like one fell into it. Every atom was free, with no symmetry. The other functionals' values are single points on that structure and on its crystal's. By our own marks, a film keeps its phase if at most a twentieth of its middle layers' bonds break, as few are new, and as vectors they lie within 0.42 Å of the crystal's on average. A bond that moves by over 1.2 Å counts as broken.", "known_errors": ["r²SCAN+rVV10's bare surface energies, as means over Wulff shapes, against 17 measured on oxides, nearly all by calorimetry on powders: 28% off on average (our mark is 25%), and 7 are too large in size; the changes between them are 79% off (mark 50%), and 37 of 49 go the right way. This missed our marks. The measurements disagree too: monoclinic ZrO2 has 3.45 J/m² by its heat of solution (Radha et al., 2009), and 1.93 by that of adsorbing water (Drazin and Castro, 2015).", "r²SCAN+rVV10's shifts of the outer atoms, against 18 from diffraction on TiO2, Al2O3, MgO and ZnO: 64% off on average (our mark is 40%), and 12 are too large in size; 16 of 18 have the right sign. This missed our marks.", "The crystals' ionisation energies in HSE06, one-shot or self-consistent, against 9 from photoemission on oxides and GaN: 7% off on average (our mark is 10%), and 3 are too large in size; the changes between them are 71% off (mark 50%), and 24 of 27 go the right way. This missed our marks.", "A search with twice the effort, from another seed, found a lower form, by over 0.02 J/m², in 0 of 40 bare films that keep their phase. The largest gain was 0.00 J/m², or 0% of their mean surface energy.", "The records give the forms so found, but a film with no such start may have missed as much.", "In PBEsol, Quantum ESPRESSO's energies for each area differ from VASP's by 1.1% on average, in 82 of our bare films.", "On average over the 348 of our bare HfO2 films that had both, one-shot HSE06 differs from self-consistent HSE06 by 0.3% in the energy for each area, +0.05 eV (+0.6%) in the ionisation energy and +0.13 eV (+2.5%) in the gap.", "Another code, our DFT code, with its own PAW files, puts the polar, antipolar and tetragonal crystals' r²SCAN+rVV10 energies over the monoclinic's within 2.1 meV per cation of VASP's, and within 3.5%."], "thickness_at_the_crystal's_density_nm": 2.25, "r²SCAN+rVV10_phase": "Of the 140 bonds that its middle has as cut, it has broken 0, and it has made 0 new. As vectors they lie 0.02 Å from the crystal's. The coordination there is 6.8. So it keeps its phase.", "energies": {"about": "The film's energy over that of its crystal, for the area of its two faces, so it's their mean.", "surface_energy_J_per_m2": {"r²SCAN+rVV10": 1.731, "r²SCAN": 1.486, "PBEsol": 1.401, "LDA": 1.645, "one-shot HSE06": 1.351, "spread_as_percent_of_the_main_value": 22}, "the_compound's_usual_phase": "monoclinic (P2₁/c)", "the_film's_energy_over_that_phase's_crystal_meV_per_cation": {"r²SCAN+rVV10": 328.0, "r²SCAN": 281.7, "PBEsol": 265.6, "LDA": 311.8, "one-shot HSE06": 256.0}}, "r²SCAN+rVV10_stress": {"about": "The film's stress beyond its crystal's, as the mean of its two faces. It's positive where a face would shrink, and x is along the cell's first axis.", "surface_stress_N_per_m": {"xx": 4.87, "yy": 2.15, "xy": -1.43}}, "levels_eV": {"the_top's_vacuum_over_the_bottom's": {"r²SCAN+rVV10": 0.0, "r²SCAN": 0.0, "PBEsol": 0.0, "LDA": 0.0}, "about_the_edges": "Against the vacuum beside each face. The film's own edges are its last filled and first empty levels, wherever in the film they lie. The crystal's edges are those of the bulk, placed by the mean potential at the middle layers' cations, so they leave out surface states and confinement.", "the_film's_own_edges": {"r²SCAN+rVV10": {"top": {"ionisation_energy": 7.18, "electron_affinity": 2.77}, "bottom": {"ionisation_energy": 7.18, "electron_affinity": 2.77}, "gap": 4.42}, "one-shot HSE06": {"top": {"ionisation_energy": 7.93, "electron_affinity": 2.3}, "bottom": {"ionisation_energy": 7.93, "electron_affinity": 2.3}, "gap": 5.63}}, "the_crystal's_edges": {"r²SCAN+rVV10": {"top": {"ionisation_energy": 7.39, "electron_affinity": 2.84}, "bottom": {"ionisation_energy": 7.39, "electron_affinity": 2.84}, "gap": 4.56}, "one-shot HSE06": {"top": {"ionisation_energy": 8.13, "electron_affinity": 2.38}, "bottom": {"ionisation_energy": 8.13, "electron_affinity": 2.38}, "gap": 5.75}}}, "r²SCAN+rVV10_structure": {"about": "Coordinations are Hoppe's effective ones, with their weighted bond lengths. An anion's charge is Bader's, with its hydrogens'. A face's anions are those down to 1.2 Å under its outer layer of cations.", "space_group_within_0.05_A": "P-1", "its_cut_leaves_two_like_faces": true, "the_crystal": {"coordination": 6.8, "bond_A": 2.125, "bader_charge_e": 2.65, "anions": ["4 O on 3 cations at 2.08 Å, -1.30 e", "4 O on 4 cations at 2.19 Å, -1.35 e"]}, "layers_of_cations_from_the_top": {"coordination": [5.6, 6.7, 6.7, 6.8, 6.8, 6.7, 6.7, 5.6], "bond_A": [2.1, 2.122, 2.124, 2.125, 2.125, 2.124, 2.122, 2.1], "bader_charge_e": [2.62, 2.65, 2.65, 2.65, 2.65, 2.65, 2.65, 2.62]}, "spacings_between_them_A": [2.804, 2.815, 2.812, 2.811, 2.812, 2.815, 2.804], "their_changes_from_the_crystal's_percent": [-0.2, 0.2, 0.1, 0.0, 0.1, 0.1, -0.2], "each_face's_anions_and_any_foreign_ones_inside": {"top": ["2 O on 2 cations at 1.99 Å, -1.26 e", "4 O on 3 cations at 2.14 Å, -1.33 e", "2 O on 4 cations at 2.20 Å, -1.34 e"], "bottom": ["2 O on 2 cations at 1.99 Å, -1.26 e", "4 O on 3 cations at 2.14 Å, -1.33 e", "2 O on 4 cations at 2.20 Å, -1.34 e"]}, "cell_A": [[7.262, 0.0, 0.0], [-3.105, 6.691, 0.0], [0.0, 0.0, 35.9]], "fractional_positions": {"O": "0.2424 0.2773 0.8049; 0.8888 0.3807 0.7974; 0.4413 0.0035 0.7955; 0.8656 0.8766 0.7903; 0.0946 0.7051 0.7601; 0.4922 0.5701 0.7587; 0.0282 0.1937 0.7457; 0.6725 0.2991 0.7415; 0.6154 0.9402 0.7276; 0.2612 0.0407 0.7219; 0.8102 0.6806 0.7157; 0.2120 0.5274 0.7105; 0.4488 0.3648 0.6813; 0.8487 0.2062 0.6757; 0.3950 0.8524 0.6703; 0.0548 0.9580 0.6628; 0.9664 0.5910 0.6509; 0.6253 0.6998 0.6440; 0.1734 0.3512 0.6365; 0.5702 0.1881 0.6318; 0.8129 0.0219 0.6030; 0.2104 0.8578 0.5979; 0.7590 0.5114 0.5916; 0.4227 0.6211 0.5839; 0.3265 0.2484 0.5727; 0.9881 0.3570 0.5649; 0.5373 0.0113 0.5590; 0.9342 0.8452 0.5537; 0.1760 0.6796 0.5246; 0.5728 0.5135 0.5194; 0.1215 0.1678 0.5132; 0.7846 0.2773 0.5055; 0.6878 0.9043 0.4945; 0.3508 0.0137 0.4868; 0.8995 0.6680 0.4806; 0.2963 0.5019 0.4754; 0.5381 0.3363 0.4463; 0.9351 0.1703 0.4410; 0.4843 0.8246 0.4351; 0.1459 0.9331 0.4273; 0.0497 0.5605 0.4161; 0.7134 0.6702 0.4084; 0.2620 0.3238 0.4021; 0.6596 0.1597 0.3970; 0.9022 0.9936 0.3682; 0.2990 0.8304 0.3635; 0.8471 0.4818 0.3560; 0.5061 0.5906 0.3491; 0.4176 0.2236 0.3372; 0.0775 0.3292 0.3297; 0.6237 0.9754 0.3243; 0.0237 0.8168 0.3187; 0.2604 0.6542 0.2895; 0.6622 0.5009 0.2843; 0.2113 0.1409 0.2781; 0.8571 0.2414 0.2724; 0.7999 0.8824 0.2585; 0.4443 0.9880 0.2543; 0.9803 0.6116 0.2413; 0.3778 0.4765 0.2399; 0.6070 0.3051 0.2097; 0.0312 0.1781 0.2045; 0.5837 0.8009 0.2026; 0.2302 0.9043 0.1951", "Hf": "0.1821 0.0243 0.7784; 0.7188 0.0864 0.7766; 0.1808 0.4598 0.7716; 0.7760 0.5738 0.7693; 0.5311 0.6741 0.7015; 0.1007 0.7466 0.6982; 0.5633 0.1482 0.6935; 0.1256 0.2181 0.6903; 0.8940 0.3334 0.6216; 0.4599 0.4074 0.6196; 0.9244 0.8033 0.6155; 0.4898 0.8778 0.6132; 0.2578 0.9902 0.5437; 0.8221 0.0630 0.5412; 0.2876 0.4613 0.5371; 0.8525 0.5351 0.5347; 0.6197 0.6465 0.4653; 0.1847 0.7203 0.4629; 0.6503 0.1185 0.4588; 0.2145 0.1913 0.4564; 0.9827 0.3038 0.3868; 0.5481 0.3783 0.3845; 0.0125 0.7742 0.3804; 0.5784 0.8482 0.3784; 0.3469 0.9636 0.3097; 0.9091 0.0334 0.3065; 0.3718 0.4350 0.3018; 0.9413 0.5075 0.2985; 0.6965 0.6078 0.2307; 0.2917 0.7219 0.2284; 0.7537 0.0952 0.2234; 0.2904 0.1573 0.2216"}}, "run_times": ["a crystal's r²SCAN+rVV10 relaxation in VASP, with steps from PET-MAD (12 atoms): 473 s on 16 vCPUs (AMD EPYC).", "a search of the faces with the learned potential PET-MAD, 2 runs (96 atoms): 242 to 283 s each on 16 vCPUs (AMD EPYC, Intel Xeon).", "a film's r²SCAN+rVV10 relaxation in VASP, with steps from PET-MAD (96 atoms): 2,060 s on 32 vCPUs (AMD EPYC).", "relaxations with the learned potential PET-MAD (96 atoms): 54 s on 8 vCPUs (AMD EPYC).", "a film's single points in VASP, in r²SCAN+rVV10, r²SCAN, PBEsol and the LDA, with Bader's charges by critic2 (96 atoms): 1,385 s on 32 vCPUs (AMD EPYC).", "a film's one-shot HSE06 single point in VASP, after one in r²SCAN+rVV10 (96 atoms): 2,455 s on 32 vCPUs (AMD EPYC).", "a crystal's single points in VASP, in r²SCAN+rVV10, r²SCAN, PBEsol and the LDA, with Bader's charges by critic2 (12 atoms): 330 s on 8 vCPUs (AMD EPYC).", "a crystal's one-shot HSE06 single point in VASP, after one in r²SCAN+rVV10, 2 runs (12 atoms): 135 to 345 s each on 8 vCPUs (AMD EPYC).", "a crystal's single points in VASP, in r²SCAN+rVV10, r²SCAN, PBEsol and the LDA, with Bader's charges by critic2 (12 atoms): 176 s on 16 vCPUs (AMD EPYC)."]}